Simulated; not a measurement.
{"formula": "Rb2CuBr2Cl2", "space_group": "Cmce", "property": "surface energy and band edges", "of": {"face": "(1 1 0)", "termination": "half a plane of Cl, with half a plane of Br at 0.45 Å, half a plane of Rb at 0.59 Å, half a plane of Cu at 1.46 Å, half a plane of Rb at 2.34 Å, half a plane of Br at 2.48 Å, half a plane of Cl at 2.93 Å and Cl at 3.26 Å beneath it as cut"}, "method": {"name": "r²SCAN+rVV10 on a slab, with HSE06 for the band edges that are marked so", "program": "dft", "known_error": "Magnets with a gap are untested, and on ten faces of other crystals ionisation energies were on average 0.8 eV too low in r²SCAN and 0.4 eV off in HSE06, and up to 1.7 and 1.1 too low."}, "notes": ["The slab was started in the crystal's magnetic order, and no other was tried at the face.", "The moments are sizes, for each element's outermost atoms, however deep those lie. Each is within a sphere whose radius is about 0.4 of its atom's shortest bond, so a change in that bond at the face changes the value by that alone.", "The cut isn't flat, but goes round some atoms.", "The cut breaks 9.5 Rb–Br (3.42 to 3.57 Å), 6.3 Rb–Cl (3.34 Å) and 3.2 Cu–Cl (2.77 Å) bonds per nm², for the two new faces together.", "The slab's atoms weren't shaken in DFT, so any distortion that orders the orbitals at the face may have been missed. In our tests with a U on six faces whose ions have a choice of orbitals, shaking lowered two surface energies, by 12 and 23%.", "The slab is bare and stoichiometric. A learned potential (PET-OMat) chose its cut and starting positions, from which r²SCAN+rVV10 relaxed it, with its middle held. A reconstruction may have been missed.", "The remaining notes are on the crystal's structure and ground state.", "Without a U, the gap in r²SCAN+rVV10 of a compound with moments on an open d shell can be several times too narrow.", "r²SCAN+rVV10 can choose the wrong magnetic order, or give one to a crystal that really has none."], "caution": "The crystal's structure or ground state is in some doubt; see the notes after the results.", "structure": {"cell": {"a": 16.258, "b": 7.117, "c": 7.117}, "sites": [["Rb", "8d", 0.3657, 0, 0], ["Cu", "4a", 0, 0, 0], ["Br", "8d", 0.1555, 0, 0], ["Cl", "8f", 0, 0.2244, 0.2244]], "relaxed_in": "r²SCAN+rVV10", "starting_structure": "a measured one from the Crystallography Open Database", "slab": {"atoms": 84, "thickness_A": 19.6, "surface_cell": {"a": 7.12, "b": 17.75, "gamma": 90.0}}}, "values": {"surface_energy_J_per_m2": 0.28, "ionisation_energy_eV": 6.13, "electron_affinity_eV": 5.38, "ionisation_energy_hse06_eV": 7.14, "electron_affinity_hse06_eV": 4.77, "gap_at_face_eV": 0.75, "tensile_surface_stress_averaged_over_directions_N_per_m": 0.2, "outer_atoms_move_out_from_slab_middle_A": {"Cl": -0.07}, "moment_within_spheres_of_topmost_atoms_μB": {"Cu": 0.55}, "their_moment_within_spheres_in_the_crystal_μB": {"Cu": 0.55}}, "ground_state": {"method": "r²SCAN+rVV10", "program": "dft", "energy_above_hull_meV_per_atom": 0, "magnetic_order": "antiferromagnetic", "kind_of_order_is_decided_in_this_method": false}, "notes_on_the_results": {"notes": ["Another cut of this face gives 0.28 J/m².", "The remaining notes are on the crystal's structure and ground state.", "The magnetic order is undecided, since the lowest states are too close to rank with confidence.", "The gap depends on the order: in r²SCAN+rVV10 and on the same k-points, another state, with a net moment of 1.0 μB per formula unit, has a gap that is 0.06 eV narrower."]}, "run_times": {"this_property": ["The learned potential PET-OMat, first guess at the structure, which DFT may not use (28 atoms): 9 s on 4 vCPUs (AMD EPYC).", "The learned potential PET-OMat, screening and relaxations of candidate slabs, 4 runs: from 54 s (at most 96 atoms, 1 face) to 4.1 min (at most 200 atoms, 2 faces) on 16 vCPUs, summing to 9.8 min.", "r²SCAN+rVV10 relaxation in a fixed cell, 8 runs (spin-polarised, cell with vacuum): from 55 s (28 atoms, 16 k-points, 4 steps) to 7.5 min (84 atoms, 8 k-points, 4 steps) on 16 vCPUs, summing to 25 min.", "r²SCAN+rVV10 single point, 15 runs (spin-polarised): from 20 s (28 atoms, 9 k-points, cell with vacuum) to 3.9 min (84 atoms, 8 k-points, cell with vacuum) on 16 vCPUs, summing to 17 min.", "r²SCAN+rVV10 single point with band energies, 6 runs (spin-polarised): from 16 s (28 atoms, 8 k-points, bands at 1 k-point) to 8.8 min (84 atoms, 8 k-points, bands at 17 k-points, cell with vacuum) on 16 vCPUs, summing to 22 min.", "HSE06 single point with band energies (28 atoms, 8 k-points, bands at 4 k-points, spin-polarised): 69 s on 32 vCPUs (AMD EPYC).", "HSE06 single point, 4 runs (spin-polarised, cell with vacuum): from 2.9 min (28 atoms, 9 k-points) to 7.0 min (56 atoms, 3 k-points) on 16 vCPUs, summing to 20 min.", "Together these used 26 vCPU-hours.", "These runs were for 4 cuts of its faces together."]}}